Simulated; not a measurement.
{"formula": "NbO2", "space_group": "I4_1/a", "property": "relaxed structure and ground state", "method": {"name": "r²SCAN+D4", "program": "dft", "in_general": "The crystal is relaxed with density functional theory in a plane-wave PAW code, using r²SCAN+D4, with spin. That is r²SCAN, a meta-GGA functional, with the D4 correction for dispersion forces. DFT starts from a learned potential's guess (PET-MAD or PET-OMat) where that lies near the starting structure, and from the starting structure too where the guess goes far. A few collinear magnetic orders are tried wherever a moment survives, and the relaxation keeps the starting symmetry unless such an order lowers it. All this is at 0 K, for perfectly ordered crystals, without zero-point energy, spin–orbit coupling or a Hubbard U. D4 adds an attraction between pairs of atoms, whose strength goes by their elements, their numbers of neighbours and their estimated charges, and a term for triples. For many elements the pairs' strength can change abruptly with the number of neighbours, which put steps of up to 40 meV per atom in the energies of their measured crystals as we scaled the cells. Such steps turned up with Be, Na, Mg, K, Ca, Cr, Mn, Fe, Co, Ni, Rb, Sr, Tc, Ru, Pd, In, Sn, Cs, Ba, Eu, Re, Os, Tl and Pb, though seldom with some of them. Smaller ones, of up to about 7 meV per atom, also turned up with some of the other elements, most often Mo and W."}, "structure": {"origin_choice": 2, "cell": {"a": 13.7, "c": 5.982}, "sites": [["Nb", "16f", 0.1139, 0.1243, 0.4738], ["Nb", "16f", 0.1251, 0.3844, 0.2207], ["O", "16f", 0.0127, 0.3741, -0.0106], ["O", "16f", 0.0261, 0.3758, 0.5034], ["O", "16f", 0.125, 0.0239, 0.7486], ["O", "16f", 0.1251, 0.0128, 0.2572]], "relaxed_in": "r²SCAN+D4", "starting_structure": "a measured one from the Crystallography Open Database", "before_relaxation": {"space_group": "I4_1/a", "origin_choice": 2, "cell": {"a": 13.7, "c": 5.987}, "sites": [["Nb", "16f", 0.118, 0.125, 0.483], ["Nb", "16f", 0.125, 0.383, 0.234], ["O", "16f", 0.014, 0.37, 0.001], ["O", "16f", 0.029, 0.375, 0.501], ["O", "16f", 0.124, 0.03, 0.743], ["O", "16f", 0.132, 0.016, 0.253]]}}, "values": {"volume_Å3_per_atom": 11.7, "density_g_per_cm3": 5.91, "formation_energy_eV_per_atom": -2.837, "band_gap_eV": 0.7, "least_direct_gap_eV": 0.79, "magnetic_order": "none"}, "measured": ["Measured at an unlisted temperature: a = 13.700 Å and c = 5.987 Å (Arkiv foer Kemi 19, 435, 1962; COD 1538349). The relaxed volume is 0.1% smaller. In the measured cell, the relaxed fractional coordinates put every atom within 0.11 Å of its measured place."], "notes_on_the_results": {"notes": ["Relaxed NbO₂: space group I4_1/a, 48 atoms in the primitive cell, 11.70 Å³ per atom, 5.91 g/cm³", "Neighbours: Nb1 has 6 O at 1.93 to 2.15 Å and 1 Nb at 2.67 Å [NbO₆ octahedron, uneven bonds, angles 80 to 100°]. Nb2 has 6 O at 1.92 to 2.18 Å and 1 Nb at 2.67 Å [NbO₆ octahedron, uneven bonds, angles 78 to 98°]. O1 has 3 Nb (1 at 2.01, 1 at 2.03 and 1 at 2.08 Å). O2 has 3 Nb (1 at 1.93, 1 at 2.13 and 1 at 2.17 Å). O3 has 3 Nb (1 at 1.92, 1 at 2.15 and 1 at 2.18 Å). O4 has 3 Nb (1 at 2.01, 1 at 2.05 and 1 at 2.06 Å).", "Formation energy: −2.837 eV per atom, from bcc Nb (space group Im-3m) and O₂ molecules.", "Magnetism: no moments. No lower state came from starting with parallel or opposed spins.", "Band gap (r²SCAN+D4): 0.70 eV, indirect, from a point near k = (0, 0, 0.52) to Γ. The least direct gap is 0.79 eV, at Γ. Here k is in the reciprocal axes of the conventional cell."]}, "run_times": {"this_calculation": ["The learned potential PET-MAD, first guess at the structure, which DFT may not use (48 atoms): 16 s on 4 vCPUs (Intel Xeon).", "r²SCAN+D4 single point, 4 runs (48 atoms): from 13 s (81 k-points) to 48 s (24 k-points, spin-polarised, light settings) on 16 vCPUs (AMD EPYC), summing to 1.7 min.", "r²SCAN+D4 single point (48 atoms, 24 k-points, light settings): 17 s on 4 vCPUs (AMD EPYC).", "r²SCAN+D4 relaxation (48 atoms, 45 k-points, 7 steps): 60 s on 16 vCPUs (AMD EPYC).", "r²SCAN+D4 single point with band energies, 2 runs (48 atoms, 48 k-points): 23 s (bands at 35 k-points) and 34 s (bands at 9 k-points) on 16 vCPUs.", "Together these used 60 vCPU-minutes."]}}